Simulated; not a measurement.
{"formula": "BaCl2·2H2O", "space_group": "P2_1/c", "property": "refractive index and optical absorption", "method": {"name": "r²SCAN by independent particles, moved to HSE06's gap, without excitons, local fields, phonons or spin–orbit coupling", "program": "dft", "known_error": "In our tests on 54 crystals with direct gaps over 1.2 eV, it missed the refractive index measured below the gap by 3% on average, while Abbe numbers were about a quarter too high, and absorption near the edge was often only half the measured."}, "notes": ["The onsets share the error of HSE06's gap. In our tests on 19 crystals other than halides to which it gave over 6 eV, HSE06 missed the measured gap, mostly an edge of absorption, by 0.65 eV on average, and was usually too narrow.", "The remaining notes are on the crystal's structure and ground state.", "The gap in r²SCAN is typically 20 to 30% too narrow, by our tests."], "values": {"refractive_index_at_long_wavelengths": 1.67, "electronic_permittivity": 2.77, "refractive_index_at_589_nm": 1.68, "refractive_index_at_589_nm_by_polarisation": {"at 11° from a": 1.67, "along b": 1.68, "at 32° from c": 1.7}, "birefringence_at_long_wavelengths": 0.026, "birefringence_at_589_nm": 0.028, "abbe_number": 52, "onset_of_direct_absorption_at_1_per_μm_eV": 6.9, "onset_above_band_gap_eV": 0.06, "onset_of_direct_absorption_at_10_per_μm_eV": 7.66, "direct_absorption_at_589_nm_per_μm": 0, "efficiency_of_an_ideal_solar_cell_0.5_μm_thick_by_direct_absorption_percent": 0.0}, "measured": ["Measured: refractive index 1.646 (monoclinic, anisotropic crystal).", "Measured: refractive index 1.646 (monoclinic, single value).", "Measured: refractive index 1.646 (monoclinic)."], "structure": {"cell": {"a": 6.718, "b": 10.926, "c": 9.68, "beta": 132.79}, "sites": [["Ba", "4e", 0.104, 0.2144, 0.1472], ["O", "4e", 0.3059, 0.1486, 0.5103], ["O", "4e", 0.4409, 0.6411, 0.5616], ["H", "4e", 0.2394, 0.0656, 0.4923], ["H", "4e", 0.4366, 0.6252, 0.4599], ["H", "4e", 0.4823, 0.562, 0.6237], ["H", "4e", 0.5034, 0.1378, 0.6024], ["Cl", "4e", 0.0743, 0.5812, 0.7099], ["Cl", "4e", 0.3392, 0.6036, 0.2001]], "relaxed_in": "r²SCAN", "starting_structure": "a measured one from the Crystallography Open Database"}, "ground_state": {"method": "r²SCAN", "program": "dft", "energy_above_hull_meV_per_atom": 0, "magnetic_order": "none"}, "notes_on_the_results": {"notes": ["Every transition is moved up by 0.74 eV, which makes the least direct gap 6.84 eV, as in HSE06. That is also its band gap.", "The transition across r²SCAN's least direct gap, at Γ, is allowed: its Kane energy 2|p|²/m is 2.56 eV, as a mean over polarisations. Another strong transition lies only 0.08 eV higher, and isn't counted.", "Some polarisation reaches 1 per μm at 6.85 eV, and at 6.98 eV all of them do, a spread of 0.13 eV. The first polarisation lies at 11° from c and the last along b, 90° apart.", "Up to 14 eV, the mean ε₂, smoothed, has peaks of 4.6 at 8.9 eV and 3.3 at 12.1 eV."]}, "run_times": {"this_property": ["HSE06 single point with band energies (36 atoms, 12 k-points, bands at 6 k-points): 36 s on 16 vCPUs (AMD EPYC).", "r²SCAN single point with independent-particle optics, 2 runs (36 atoms, 36 k-points): 19 s (1 k-point for the optics, 95 empty bands) and 4.2 min (138 empty bands) on 16 vCPUs (AMD EPYC).", "Together these used 82 vCPU-minutes."]}}